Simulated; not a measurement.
{"formula": "YMg2Rh2", "space_group": "P4/mbm", "property": "orbital make-up of the electronic states", "method": {"name": "r²SCAN, with Löwdin's projections of the states", "program": "our DFT code", "known_error": "In our tests on 61 crystals, our DFT code and VASP agreed within 0.05 eV on a centre and 1 point on a share nine times in ten, but another choice of orbitals often changes a share by 10 to 60% of itself, and typically moves a centre by 0.1 eV, or by 0.3 for an early metal's d and 0.7 for a metal's p."}, "notes": ["Our DFT code projects the states on free atoms' orbitals, made orthogonal by Löwdin's method, and our own script averages over energy, so counts and shares are approximate.", "A shell's centre is the mean energy of the middle 80% of its filled states, over all its element's atoms, and its marks are the means around their 10% and 90% points. Its count includes its share of the bonds, so a formally empty shell has one too.", "Energies are from the Fermi level, and states are counted down to −12 eV, or −17 for Y 4d. A shell may have gaps between its marks, so its centre is a mean and needn't be a level. Weight in a distant band can pull a mark far out, and the centre too.", "Densities of states are of both spins, and are converged to about 5%, except beside narrow peaks and in dips. Those at the Fermi level are averaged over about 0.1 eV, so beside a steep edge they take in its tail.", "The d shell of Y is wide enough to take in part of the neighbours' states, so its weight in the filled states and at the Fermi level can be too high."], "caution": "Some of these results are doubtful; see the notes after them.", "values": {"filled_shells": {"Y 4d": {"electrons_per_atom": 2.3, "centre_eV": -2.28, "lower_mark_eV": -3.9, "upper_mark_eV": -0.5}, "Rh 4d": {"electrons_per_atom": 8.8, "centre_eV": -2.11, "lower_mark_eV": -3.3, "upper_mark_eV": -1.1}}, "states_at_the_fermi_level_per_eV_per_atom": 0.3, "mean_states_per_eV_per_atom_in_ranges_from_the_fermi_level": {"−1.5 to 0 eV": 0.79, "−0.3 to 0 eV": 0.3, "0 to 0.3 eV": 0.28, "0 to 1.5 eV": 0.46}, "shares_at_the_fermi_level_percent": {"Y 4d": 31, "Rh 4d": 28, "the rest": 41}, "states_at_the_fermi_level_per_eV_per_atom_of_its_element": {"Y 4d": 0.46, "Rh 4d": 0.21}}, "structure": {"cell": {"a": 7.495, "c": 3.195}, "sites": [["Y", "2a", 0, 0, 0], ["Mg", "4h", 0.1363, 0.6363, 0.5], ["Rh", "4g", 0.3407, 0.8407, 0]], "relaxed_in": "r²SCAN", "starting_structure": "a calculated one from the Alexandria database"}, "ground_state": {"method": "r²SCAN", "program": "our DFT code", "energy_above_hull_meV_per_atom": 78, "magnetic_order": "none"}, "notes_on_the_results": {"notes": ["Within 1.5 eV of the Fermi level the density of states, per eV and atom and averaged over about 0.1 eV, is highest (1.76) at the lower end of that range. Within 1.5 eV of the Fermi level it is lowest (0.28) at +0.20 eV.", "The rest of the states lies in shells that aren't named, such as most elements' outer s, or in no orbital, as between the atoms. At the Fermi level it is so large that the named shells are a poor description. Most metals' empty p shells aren't projected on, so their neighbours' counts and shares take in part of that weight."]}, "run_times": {"this_property": ["Our DFT code, r²SCAN single point with density of states (10 atoms, 275 k-points, 1,701-point k-mesh for the density of states): 15 s on 16 vCPUs (AMD EPYC)."]}}